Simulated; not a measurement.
{"formula": "Pd5Bi2Se2", "space_group": "C2/m", "property": "relaxed structure and formation energy", "method": {"name": "r²SCAN", "program": "dft", "known_error": "On compounds other than oxides and halides in our tests, it missed measured formation enthalpies by 0.06 eV per atom and volumes by 1.6% on average. Its competing phases and elements may have used any of our builds. Put on one zero, their energies agreed within 0.13 meV per atom in nine of ten, but about one magnetic run in fifty ended in another state."}, "notes": ["A learned potential took the relaxation's first steps, and DFT finished it. No distortion of lower symmetry was looked for, except any that an order of spins or orbitals brings, so the crystal may be unstable against one.", "The values with spin–orbit coupling rest on a further run, with no atom moved. All the others leave it out. In our tests on four compounds of Pb, formation energies lay 0.12 eV per atom below measured enthalpies on average without the coupling, and 0.03 below with it.", "The hull is built from a list of measured and predicted phases of these elements, in the same method. Most of those were relaxed by a learned potential and then loosely by DFT, which in a few left the potential's cell as it was.", "In our tests the cohesive energies of 22 transition metals missed by 0.4 eV per atom on average, and a compound carries its elements' errors in proportion.", "Without spin–orbit coupling, which lowers free atoms of Tl, Pb, Bi and Po, the cohesive energy is too high.", "The states at the Fermi level are averaged over about 0.1 eV.", "A label such as Pd1 counts that element's sites, in the structure's order.", "The formation energy is relative to fcc Pd (ferromagnetic in r²SCAN, unlike the real metal; the moments lower that metal by about 10 meV per Pd atom), rhombohedral Bi and trigonal Se.", "Our list of phases has no other structure of this formula, so none was compared."], "values": {"formation_energy_eV_per_atom": -0.25, "energy_above_hull_meV_per_atom": 82, "cohesive_energy_eV_per_atom": 3.6, "band_gap_eV": 0.0, "states_at_fermi_level_per_eV_per_atom": 0.39, "unenhanced_sommerfeld_coefficient_mJ_per_K2_per_mol_of_atoms": 0.91, "density_g_per_cm3": 9.09, "volume_Å3_per_atom": 22.49, "magnetic_order": "none", "formation_energy_with_spin_orbit_eV_per_atom": -0.219, "band_gap_with_spin_orbit_eV": 0.0, "states_at_fermi_level_with_spin_orbit_per_eV_per_atom": 0.4, "dimensions_of_bonding": 3, "is_polar": false, "nearest_neighbours_Å": {"Pd–Se": 2.44, "Pd–Pd": 2.74, "Pd–Bi": 2.75}, "neighbours": {"Pd1": "6 Pd (2 at 2.75 and 4 at 2.78 Å) and 4 Bi at 2.88 Å", "Pd2": "2 Se at 2.44 and 2.94 Å, 4 Pd (1 at 2.74, 1 at 2.75 and 2 at 2.88 Å) and 2 Bi at 2.75 Å", "Pd3": "2 Se at 2.47 Å (105° apart), 4 Pd (2 at 2.78 and 2 at 2.88 Å) and 2 Bi at 2.78 and 3.02 Å", "Bi": "6 Pd at 2.75 to 3.02 Å and 1 Se at 3.09 Å", "Se": "4 Pd (1 at 2.44, 2 at 2.47 and 1 at 2.94 Å) and 1 Bi at 3.09 Å"}, "shortest_distances_of_other_pairs_Å": {"Bi–Bi": 3.9}, "lowest_mixture_of_other_formulas": [{"formula": "Pd5Bi2", "space_group": "C2/m", "share_of_atoms": 0.389, "formation_energy_eV_per_atom": -0.256, "structure_is_from": "the Materials Project"}, {"formula": "Pd3Bi2Se2", "space_group": "C2/m", "share_of_atoms": 0.389, "formation_energy_eV_per_atom": -0.374, "structure_is_from": "the Materials Project"}, {"formula": "PdSe", "space_group": "P4_2/m", "share_of_atoms": 0.222, "formation_energy_eV_per_atom": -0.389, "structure_is_from": "the Materials Project"}], "energy_above_that_mixture_meV_per_atom": 82}, "structure": {"cell": {"a": 14.827, "b": 3.898, "c": 7.449, "beta": 109.92}, "sites": [["Pd", "2a", 0, 0, 0], ["Pd", "4i", 0.0589, 0, 0.3925], ["Pd", "4i", 0.4231, 0, 0.1709], ["Bi", "4i", 0.3659, 0, 0.7747], ["Se", "4i", 0.1515, 0, 0.7327]], "relaxed_in": "r²SCAN", "before_relaxation": {"source": "a calculated one from the Alexandria database", "space_group": "C2/m", "cell": {"a": 14.598, "b": 3.978, "c": 7.607, "beta": 108.98}, "sites": [["Pd", "2a", 0, 0, 0], ["Pd", "4i", 0.0571, 0, 0.3847], ["Pd", "4i", 0.4202, 0, 0.1668], ["Bi", "4i", 0.3648, 0, 0.7779], ["Se", "4i", 0.147, 0, 0.7209]]}}, "notes_on_the_results": {"notes": ["No lower state came from starting with parallel spins."]}, "run_times": {"relaxation_and_ground_state": ["The learned potential PET-MAD, first guess at the structure, which DFT may not use (9 atoms): 10 s on 4 vCPUs (AMD EPYC).", "r²SCAN single point, 2 runs (9 atoms): 21 s (160 k-points, light settings) and 23 s (48 k-points, spin-polarised) on 4 vCPUs (Intel Xeon).", "r²SCAN single point, 3 runs (9 atoms): from 10 s (160 k-points, spin-polarised, light settings) to 22 s (480 k-points) on 16 vCPUs (Intel Xeon), summing to 53 s.", "r²SCAN relaxation (9 atoms, 200 k-points, 12 steps): 50 s on 16 vCPUs (Intel Xeon).", "r²SCAN single point with band energies (9 atoms, 240 k-points, bands at 333 k-points): 26 s on 16 vCPUs (Intel Xeon).", "r²SCAN single point with density of states (9 atoms, 96 k-points, 768-point k-mesh for the density of states): 17 s on 16 vCPUs (Intel Xeon).", "r²SCAN+SOC single point with density of states (9 atoms, 96 k-points, 768-point k-mesh for the density of states): 60 s on 16 vCPUs (Intel Xeon).", "Together these used 59 vCPU-minutes."]}}